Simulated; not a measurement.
{"formula": "Mg4Co", "space_group": "Ibam", "property": "Bader charges", "method": {"name": "r²SCAN, with Bader's analysis of the density", "program": "our DFT code", "known_error": "In our tests on over 100 crystals, our DFT code's and VASP's mean charges of an element differed by 0.01 e in the median, and by about 0.3 e at most, in perchlorates, where our DFT code's match a calculation with all the electrons."}, "notes": ["Sites are numbered by element in the order of the structure's list, and are given only where an element's atoms differ by 0.05 e or more.", "A Bader charge is not an oxidation state: in a salt it's usually smaller, and in an alloy it also counts how the atoms share the space.", "Our own script averages the atoms' charges, and gives any maximum of the density on a bond between two like atoms of a non-metal or metalloid to those atoms.", "Electrons between the atoms, as in an electride, count as an atom's unless the density has a maximum there.", "The remaining notes are on the crystal's structure and ground state.", "r²SCAN puts the magnetic metals Cr, Fe and Co too low in energy beside many of their compounds, so one that has been made can seem unstable, most of all where that element is among its competing phases.", "r²SCAN can give a metal moments that are too large, or that the real one lacks, and can choose the wrong order."], "caution": "The crystal's structure or ground state is in some doubt; see the notes after the results.", "structure": {"cell": {"a": 5.92, "b": 12.886, "c": 5.104}, "sites": [["Mg", "8j", 0.1473, 0.1752, 0], ["Mg", "8j", 0.1596, 0.4141, 0], ["Co", "4a", 0, 0, 0.25]], "relaxed_in": "r²SCAN", "starting_structure": "a calculated one from the Alexandria database"}, "values": {"mean_charges_e": {"Mg": 0.84, "Co": -3.37}, "charges_of_unlike_sites_e": {"Mg1": 1.06, "Mg2": 0.62}, "mean_basin_volumes_Å3": {"Mg": 14.1, "Co": 40.8}}, "ground_state": {"method": "r²SCAN", "program": "our DFT code", "energy_above_hull_meV_per_atom": 89, "magnetic_order": "ferromagnetic", "kind_of_order_is_decided_in_this_method": false}, "notes_on_the_results": {"notes": ["The remaining notes are on the crystal's structure and ground state.", "The magnetic order is undecided, since the lowest states are too close to rank with confidence."]}, "run_times": {"this_property": ["Our DFT code, r²SCAN single point with Bader charges (10 atoms, 480 k-points, spin-polarised): 28 s on 16 vCPUs (Intel Xeon)."]}}